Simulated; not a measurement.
{"formula": "Cd2BeO3", "space_group": "Cmc2_1", "property": "Seebeck coefficient against doping and temperature", "of": {"carriers": "electrons"}, "method": {"name": "Boltzmann equation at a constant relaxation time, on HSE06's bands with spin–orbit coupling, as our own script fitted them to its levels and r²SCAN's", "program": "The DFT code and BoltzTraP2 26.3.1", "known_error": "In our only tests with gaps over 1 eV in r²SCAN, on three oxides and TiCoSb, whose gaps reach 2.2 eV, it fell short of all 14 measured coefficients, typically by a third."}, "notes": ["BoltzTraP2 interpolated the bands from 343 k-points that symmetry leaves distinct, and misses further points near the edges by about 1 meV.", "Each mass is that of one parabolic band with as many electrons and the same conductivity or Seebeck coefficient.", "The values without an axis are for grains of all orientations side by side.", "While one sign of carrier conducts, the coefficient depends on how the relaxation time changes with energy, and not on its length. The second set of values has scattering in proportion to the density of states, which in doped crystals missed measurements by more, nearly always falling short, and sometimes had the wrong sign.", "The highest power factor is sought among the dopings of 10¹⁷ to 10²¹ per cm³ that give the coefficient the carriers' own sign, and leave the Fermi level within 0.5 eV of the gap.", "Doping only moves the Fermi level in the static crystal's bands, which is crude at 10²¹ per cm³. Phonon drag and polarons are left out, and whether the crystal can be so doped or so heated isn't calculated.", "The remaining notes are on the crystal's structure and ground state.", "The gap of an oxide of Zn, Cd, In or tetravalent Sn in r²SCAN is often half the real one."], "caution": "Some of these results are doubtful; see the notes after them.", "structure": {"cell": {"a": 10.066, "b": 5.78, "c": 4.972}, "sites": [["Cd", "8b", 0.1554, 0.186, 0], ["Be", "4a", 0, 0.3484, 0.4795], ["O", "4a", 0, 0.4127, 0.1562], ["O", "8b", 0.1367, 0.1936, 0.5453]], "relaxed_in": "r²SCAN", "starting_structure": "a calculated one from the Alexandria database"}, "values": {"net_doping_per_cm3": [1e+18, 1e+19, 1e+20, 1e+21], "seebeck_coefficient_microvolt_per_K": {"300 K": [-336, -153, -43, null], "600 K": [-426, -234, -83, null], "900 K": [-481, -286, -117, null]}, "seebeck_coefficient_with_scattering_by_density_of_states_microvolt_per_K": {"300 K": [-287, -114, -23, null], "600 K": [-375, -186, -49, null], "900 K": [-427, -234, -75, null]}, "seebeck_coefficient_by_axis_microvolt_per_K": {"a": {"300 K": [-334, -153, -42, null], "600 K": [-425, -233, -82, null], "900 K": [-480, -285, -116, null]}, "b": {"300 K": [-336, -153, -43, null], "600 K": [-426, -234, -82, null], "900 K": [-481, -286, -117, null]}, "c": {"300 K": [-336, -154, -43, null], "600 K": [-427, -235, -84, null], "900 K": [-482, -287, -119, null]}}, "conductivity_over_relaxation_time_1e18_per_ohm_m_s": {"300 K": [0.094, 0.93, 8.3, null], "600 K": [0.09, 0.89, 8.2, null], "900 K": [0.086, 0.86, 8.0, null]}, "conductivity_over_relaxation_time_by_axis_1e18_per_ohm_m_s": {"a": {"300 K": [0.1, 0.99, 8.8, null], "600 K": [0.096, 0.95, 8.6, null], "900 K": [0.092, 0.91, 8.4, null]}, "b": {"300 K": [0.099, 0.98, 8.7, null], "600 K": [0.095, 0.94, 8.6, null], "900 K": [0.091, 0.9, 8.4, null]}, "c": {"300 K": [0.083, 0.82, 7.4, null], "600 K": [0.08, 0.79, 7.3, null], "900 K": [0.077, 0.76, 7.1, null]}}, "fermi_level_above_the_conduction_band_bottom_eV": {"300 K": [-0.03, 0.04, 0.25, null], "600 K": [-0.13, 0.01, 0.24, null], "900 K": [-0.24, -0.05, 0.22, null]}, "conductivity_mass_in_electron_masses": {"300 K": [0.3, 0.3, 0.34, null], "600 K": [0.31, 0.32, 0.35, null], "900 K": [0.33, 0.33, 0.35, null]}, "seebeck_mass_in_electron_masses": {"300 K": [0.29, 0.29, 0.31, null], "600 K": [0.3, 0.3, 0.31, null], "900 K": [0.3, 0.3, 0.31, null]}, "highest_power_factor_over_relaxation_time_1e10_W_per_m_K2_s": {"300 K": 2.2, "600 K": 6.1, "900 K": 11}, "doping_at_that_power_factor_per_cm3": {"300 K": 1e+19, "600 K": 4e+19, "900 K": 8e+19}, "seebeck_coefficient_at_that_power_factor_microvolt_per_K": {"300 K": -133, "600 K": -134, "900 K": -134}, "gap_of_these_bands_eV": 2.15}, "ground_state": {"method": "r²SCAN", "program": "dft", "energy_above_hull_meV_per_atom": 82, "magnetic_order": "none"}, "notes_on_the_results": {"notes": ["The bands are r²SCAN's, corrected by a fit to HSE06's own levels at 42 k-points. Near the edges the fit misses a point that is left out of it by about 2 meV, on average.", "The bands have a gap of 2.15 eV, against a gap of 1.19 eV in r²SCAN with spin–orbit coupling.", "Within 0.3 eV of their bottom, the conduction bands have minima at Γ (one valley).", "A null Seebeck coefficient at one doping is where the Fermi level would lie over 0.5 eV beyond the gap, which wasn't calculated."]}, "run_times": {"this_property": ["r²SCAN+SOC single point with band energies, 7 runs (12 atoms, 72 k-points): from 13 s (bands at 23 k-points) to 24 s (bands at 83 k-points) on 16 vCPUs, summing to 2.0 min.", "Gaussian-process model of a hybrid's correction to the bands, 3 runs: 2 to 3 s each on 4 vCPUs (AMD EPYC), summing to 8 s.", "HSE06+SOC single point with band energies, 2 runs (12 atoms, 36 k-points, light settings): 58 s (bands at 18 k-points) and 69 s (bands at 12 k-points) on 16 vCPUs (AMD EPYC).", "BoltzTraP2, band interpolation and Boltzmann transport (12 atoms, 14 bands, 343 irreducible k-points): 6 s on 4 vCPUs (AMD EPYC).", "BoltzTraP2, band interpolation and search for valleys (12 atoms, 14 bands, 343 irreducible k-points): 3 s on 4 vCPUs (AMD EPYC).", "Together these used 67 vCPU-minutes."]}}